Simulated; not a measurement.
{"formula": "La5Fe2B6", "space_group": "R-3m", "property": "relaxed structure and formation energy", "method": {"name": "r²SCAN", "program": "dft", "known_error": "On magnetic metals in our tests, it missed measured formation enthalpies by 0.08 eV per atom and volumes by 2% on average. Its competing phases and elements may have used any of our builds. Put on one zero, their energies agreed within 0.13 meV per atom in nine of ten, but about one magnetic run in fifty ended in another state."}, "notes": ["A learned potential took the relaxation's first steps, and DFT finished it. No distortion of lower symmetry was looked for, except any that an order of spins or orbitals brings, so the crystal may be unstable against one.", "The hull is built from a list of measured and predicted phases of these elements, in the same method. Most of those were relaxed by a learned potential and then loosely by DFT, which in a few left the potential's cell as it was.", "In our tests the cohesive energies of 22 transition metals missed by 0.4 eV per atom on average, and a compound carries its elements' errors in proportion.", "The states at the Fermi level are averaged over about 0.1 eV.", "A label such as La1 counts that element's sites, in the structure's order.", "Our list of phases has no other structure of this formula, so none was compared.", "r²SCAN puts the magnetic metals Cr, Fe and Co too low in energy beside many of their compounds, so one that has been made can seem unstable, most of all where that element is among its competing phases. In our tests, the formation energies of CoSb, Co₂P, Zr₂Co, HfCo₂, FeGe, FeSi and Cr₃Si lay about 0.1 to 0.2 eV per atom above measured ones, but those of Pt's alloys with Cr or Fe (CrPt₃, FePt, FePt₃ and Fe₃Pt) lay about as far below.", "r²SCAN can give a metal moments that are too large, or that the real one lacks, and can choose the wrong order."], "values": {"formation_energy_eV_per_atom": -0.339, "energy_above_hull_meV_per_atom": 21, "cohesive_energy_eV_per_atom": 5.43, "band_gap_eV": 0.0, "states_at_fermi_level_per_eV_per_atom": 0.44, "unenhanced_sommerfeld_coefficient_mJ_per_K2_per_mol_of_atoms": 1.05, "density_g_per_cm3": 6.38, "volume_Å3_per_atom": 17.44, "magnetic_order": "antiferromagnetic", "kind_of_order_is_decided_in_this_method": true, "net_moment_μB_per_formula_unit": 0.0, "dimensions_of_bonding": 3, "is_polar": false, "nearest_neighbours_Å": {"B–B": 1.82, "Fe–B": 2.17, "La–B": 2.79, "La–Fe": 3.22}, "neighbours": {"La1": "2 Fe at 3.22 Å (180° apart) and 12 La (6 at 3.87 and 6 at 3.89 Å)", "La2": "6 B at 2.81 Å, 6 La (3 at 3.15 and 3 at 3.87 Å) and 4 Fe (3 at 3.30 and 1 at 3.32 Å)", "La3": "6 B at 2.79 Å, 6 La (3 at 3.15 and 3 at 3.89 Å) and 3 Fe at 3.29 Å", "Fe": "6 B at 2.17 Å and 8 La at 3.22 to 3.32 Å", "B": "3 B at 1.82 Å, 2 Fe at 2.17 Å and 4 La (2 at 2.79 and 2 at 2.81 Å)"}, "shortest_distances_of_other_pairs_Å": {"Fe–Fe": 3.93}, "lowest_mixture_of_other_formulas": [{"formula": "LaB4", "space_group": "P4/mbm", "share_of_atoms": 0.577, "formation_energy_eV_per_atom": -0.623, "structure_is_from": "the Materials Project"}, {"formula": "La", "share_of_atoms": 0.269}, {"formula": "Fe", "share_of_atoms": 0.154}], "energy_above_that_mixture_meV_per_atom": 21}, "structure": {"cell": {"a": 5.454, "c": 26.395}, "sites": [["La", "3a", 0, 0, 0], ["La", "6c", 0, 0, 0.248], ["La", "6c", 0, 0, 0.4199], ["Fe", "6c", 0, 0, 0.1221], ["B", "18g", 0.3334, 0, 0.5]], "relaxed_in": "r²SCAN", "before_relaxation": {"source": "a calculated one, made by putting other elements into a structure from the Materials Project or the Crystallography Open Database and relaxing it with the learned potential PET-OMat", "space_group": "R-3m", "cell": {"a": 5.47, "c": 24.836}, "sites": [["La", "3a", 0, 0, 0], ["La", "6c", 0, 0, 0.2522], ["La", "6c", 0, 0, 0.4155], ["Fe", "6c", 0, 0, 0.1223], ["B", "18g", 0.3333, 0, 0.5]]}}, "notes_on_the_results": {"notes": ["The formation energy is relative to double hcp La, ferromagnetic bcc Fe and α-rhombohedral B.", "The relaxed crystal is itself among the listed phases, one built by analogy with a form of Nd₅Fe₂B₆."]}, "run_times": {"relaxation_and_ground_state": ["r²SCAN single point, 6 runs (13 atoms): from 13 s (49 k-points, spin-polarised) to 36 s (196 k-points, spin-polarised, light settings) on 4 vCPUs (AMD EPYC), summing to 2.6 min.", "r²SCAN single point, 13 runs (spin-polarised): from 10 s (13 atoms, 256 k-points, light settings) to 61 s (26 atoms, 128 k-points, light settings) on 16 vCPUs (AMD EPYC), summing to 6.1 min.", "r²SCAN relaxation, 2 runs (spin-polarised): 23 s (26 atoms, 98 k-points, 5 steps) and 28 s (13 atoms, 196 k-points, 8 steps) on 16 vCPUs (AMD EPYC).", "r²SCAN single point with band energies (26 atoms, 256 k-points, bands at 59 k-points, spin-polarised): 50 s on 16 vCPUs (AMD EPYC).", "Together these used 2.3 vCPU-hours."]}}